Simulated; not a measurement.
{"formula": "YZrSb", "space_group": "I4/mmm", "property": "surface energy and work function", "of": {"face": "(1 1 0)", "terminations": ["Zr, with YSb at 1.51 Å beneath it as cut", "YSb, with Zr at 1.51 Å beneath it as cut"]}, "method": {"name": "r²SCAN+rVV10 on a slab", "program": "dft", "known_error": "In our r²SCAN tests on four faces of Fe and Ni, work functions were 0.25 to 1.0 eV too low, and Fe's mean surface energy matched measurement; other magnets' are untested."}, "notes": ["Those differ slightly, which adds to the error of any difference between the runs, and can by itself fail a check.", "The slab was started in the crystal's magnetic order, and no other was tried at the face.", "The surface stress is rough: in our test on one face of a metal, it went from 0.8 to 1.9 N/m with the mesh and the thickness.", "The slab's two sides differ, so its energy and stress are their means, and any pair of numbers is in the order of the terminations.", "The slab is bare and stoichiometric. A learned potential (PET-OMat) chose its cut and starting positions, from which r²SCAN+rVV10 relaxed it, with its middle held. A reconstruction may have been missed, and no other thickness was tried.", "The values leave out spin–orbit coupling.", "The remaining notes are on the crystal's structure and ground state.", "A real form can lie above another if it is made at high pressure or temperature. DFT can also misrank two forms, as r²SCAN puts rutile above anatase, and hcp Co above bcc."], "caution": "The crystal's structure or ground state is in some doubt; see the notes after the results.", "structure": {"cell": {"a": 4.261, "c": 16.618}, "sites": [["Y", "4e", 0, 0, 0.177], ["Zr", "4c", 0, 0.5, 0], ["Sb", "4e", 0, 0, 0.3676]], "relaxed_in": "r²SCAN+rVV10", "starting_structure": "a calculated one from the Materials Project", "slab": {"atoms": 24, "thickness_A": 12.1, "surface_cell": {"a": 6.03, "b": 8.84, "gamma": 109.9}}}, "values": {"mean_surface_energy_J_per_m2": 1.4, "work_function_eV": [3.45, 3.54], "mean_tensile_surface_stress_averaged_over_directions_N_per_m": 1.0, "outer_atoms_move_out_from_slab_middle_A": [{"Zr": -0.17}, {"Y": -0.12, "Sb": 0.08}]}, "ground_state": {"method": "r²SCAN+rVV10", "program": "dft", "energy_above_hull_meV_per_atom": 14, "magnetic_order": "ferromagnetic", "kind_of_order_is_decided_in_this_method": false}, "notes_on_the_results": {"notes": ["The cut breaks 8.0 Y–Sb (3.10 Å), 8.0 Y–Zr (3.63 Å), 8.0 Zr–Sb (3.06 Å), 4.0 Y–Y (3.87 Å) and 4.0 Zr–Zr (3.01 Å) bonds per nm², for the two new faces together.", "Another cut of this face gives 1.41 J/m².", "The remaining notes are on the crystal's structure and ground state.", "The crystal lies 14 meV per atom above another structure of this formula, one from OQMD in space group P4/nmm.", "The magnetic order is undecided, since the lowest states are too close to rank with confidence. DFT often gives a metal weak moments that the real one lacks, so this one's may not be real."]}, "run_times": {"this_property": ["The learned potential PET-OMat, first guess at the structure, which DFT may not use (6 atoms): 8 s on 4 vCPUs (AMD EPYC).", "The learned potential PET-OMat, screening and relaxations of candidate slabs, 3 runs (at most 96 atoms): from 32 s (1 face) to 1.9 min (12 faces) on 16 vCPUs (AMD EPYC), summing to 3.4 min.", "r²SCAN+rVV10 relaxation in a fixed cell, 3 runs (spin-polarised, cell with vacuum): from 31 s (12 atoms, 81 k-points, 4 steps) to 2.4 min (24 atoms, 36 k-points, 5 steps) on 16 vCPUs (AMD EPYC), summing to 3.5 min.", "r²SCAN+rVV10 single point, 11 runs (spin-polarised): from 39 s (12 atoms, 169 k-points, cell with vacuum) to 8.8 min (48 atoms, 36 k-points, cell with vacuum) on 16 vCPUs, summing to 37 min.", "r²SCAN+rVV10 single point (6 atoms, 1,352 k-points): 38 s on 4 vCPUs (AMD EPYC).", "r²SCAN+rVV10 relaxation in a fixed cell, 2 runs (spin-polarised, cell with vacuum): 15 min (18 atoms, 45 k-points, 7 steps) and 41 min (48 atoms, 18 k-points, 5 steps) on 16 vCPUs (AMD EPYC).", "r²SCAN+rVV10 relaxation in a fixed cell, 2 runs (36 atoms, 27 k-points, spin-polarised, cell with vacuum): 65 min (6 steps) and 1.8 h (7 steps) on 32 vCPUs (AMD EPYC).", "r²SCAN+rVV10 relaxation in a fixed cell, with its SCF unconverged, 2 runs (36 atoms, 27 k-points, spin-polarised, cell with vacuum): 18 min and 51 min (1 step) on 16 vCPUs (AMD EPYC).", "Together these used 137 vCPU-hours.", "These runs were for 6 cuts of its faces together."]}}